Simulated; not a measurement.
{"formula": "K4Nb6O17", "space_group": "Pnma", "property": "relaxed structure and ground state", "method": {"name": "PBE+D3", "program": "dft", "in_general": "The crystal is relaxed with density functional theory in a plane-wave PAW code, using PBE+D3, with spin. That is PBE, a GGA functional, with the D3(BJ) correction for dispersion forces. DFT starts from a learned potential's guess (PET-MAD or PET-OMat) where that lies near the starting structure, and from the starting structure too where the guess goes far. A few collinear magnetic orders are tried wherever a moment survives, and the relaxation keeps the starting symmetry unless such an order lowers it. All this is at 0 K, for perfectly ordered crystals, without zero-point energy, spin–orbit coupling or a Hubbard U."}, "values": {"volume_Å3_per_atom": 15.59, "density_g_per_cm3": 3.89, "formation_energy_eV_per_atom": -2.594, "band_gap_eV": 2.89, "least_direct_gap_eV": 2.89, "magnetic_order": "none"}, "structure": {"cell": {"a": 33.032, "b": 7.843, "c": 6.501}, "sites": [["K", "4c", 0.0194, 0.25, 0.2197], ["K", "4c", 0.0838, 0.25, 0.6682], ["K", "4c", 0.2176, 0.25, 0.3476], ["K", "4c", 0.2807, 0.25, 0.8455], ["Nb", "4c", 0.4052, 0.25, 0.3574], ["Nb", "4c", 0.4518, 0.25, 0.814], ["Nb", "8d", 0.1257, 0.0068, 0.2349], ["Nb", "8d", 0.175, 0.0023, 0.792], ["O", "4c", 0.0044, 0.25, 0.6287], ["O", "4c", 0.1199, 0.25, 0.2103], ["O", "4c", 0.1698, 0.25, 0.7743], ["O", "4c", 0.3422, 0.25, 0.2817], ["O", "4c", 0.3803, 0.25, 0.696], ["O", "4c", 0.4298, 0.25, 0.1055], ["O", "4c", 0.4551, 0.25, 0.5102], ["O", "8d", 0.0675, 0.5112, 0.3062], ["O", "8d", 0.1083, 0.5118, 0.9096], ["O", "8d", 0.1487, 0.0038, 0.4953], ["O", "8d", 0.1796, 0.5025, 0.0903], ["O", "8d", 0.226, 0.5241, 0.7071]], "relaxed_in": "PBE+D3", "starting_structure": "a measured one from the Crystallography Open Database", "before_relaxation": {"space_group": "Pna2_1", "cell": {"a": 33.21, "b": 6.46, "c": 7.83}, "sites": [["K", "4a", 0.0214, 0.2052, 0], ["K", "4a", 0.0819, 0.6661, 0.0043], ["K", "4a", 0.2177, 0.3547, 0.0033], ["K", "4a", 0.2209, 0.3489, 0.5058], ["Nb", "4a", 0.0499, 0.3198, 0.4928], ["Nb", "4a", 0.0954, 0.8631, 0.4925], ["Nb", "4a", 0.1252, 0.2442, 0.7553], ["Nb", "4a", 0.1272, 0.2325, 0.2395], ["Nb", "4a", 0.1741, 0.7941, 0.2464], ["Nb", "4a", 0.1741, 0.7983, 0.7542], ["O", "4a", 0.004, 0.6252, 0.9784], ["O", "4a", 0.0426, 0.017, 0.5188], ["O", "4a", 0.0683, 0.29, 0.24], ["O", "4a", 0.068, 0.3289, 0.7314], ["O", "4a", 0.0737, 0.6126, 0.4762], ["O", "4a", 0.1026, 0.9271, 0.2657], ["O", "4a", 0.1099, 0.9082, 0.7353], ["O", "4a", 0.1169, 0.2186, 0.9975], ["O", "4a", 0.1209, 0.1888, 0.4943], ["O", "4a", 0.1445, 0.5024, 0.7411], ["O", "4a", 0.1536, 0.4838, 0.2353], ["O", "4a", 0.1561, 0.777, 0.5152], ["O", "4a", 0.1676, 0.7673, 0.0042], ["O", "4a", 0.1783, 0.0952, 0.7489], ["O", "4a", 0.1902, 0.0843, 0.2451], ["O", "4a", 0.2219, 0.7217, 0.7111], ["O", "4a", 0.2279, 0.7214, 0.268]]}}, "measured": ["The calculation began from the structure of COD 1001842 (Gasperin and Bihan, Journal of Solid State Chemistry, 1982, doi:10.1016/0022-4596(82)90251-1)."], "notes_on_the_results": {"notes": ["Relaxed K₄Nb₆O₁₇: space group Pnma, 108 atoms in the primitive cell, 15.59 Å³ per atom, 3.89 g/cm³", "The crystal began in space group Pna2_1 with 108 atoms in the primitive cell, and ended within 0.03 Å of this higher symmetry.", "Neighbours: K1 has 5 O (4 at 2.60 to 2.70 and 1 at 3.17 Å) [1 more O at 3.32 Å]. K2 has 9 O at 2.64 to 3.21 Å [1 more O at 3.72 Å]. K3 has 9 O at 2.73 to 3.19 Å [1 more O at 3.35 Å]. K4 has 10 O at 2.87 to 3.49 Å [1 more O at 3.69 Å]. Nb1 and Nb3 have 6 O at 1.83 to 2.35 Å [NbO₆ octahedron, uneven bonds, angles 76 to 105°]. Nb2 has 6 O (5 at 1.77 to 2.03 and 1 at 2.48 Å) [NbO₆ octahedron, uneven bonds, angles 72 to 109°]. Nb4 has 6 O at 1.78 to 2.34 Å [NbO₆ octahedron, uneven bonds, angles 73 to 103°]. O1 has 1 Nb at 1.77 Å and 2 K at 2.64 and 2.70 Å. O2 and O6 have 2 Nb at 1.83 to 2.03 Å (165 to 175° apart) and 1 K at 3.17 to 3.21 Å. O3 has 2 Nb at 1.95 Å (168° apart) and 2 K at 2.92 and 3.19 Å. O4 has 3 Nb (2 at 2.06 and 1 at 2.14 Å). O5 has 4 Nb (2 at 2.04, 1 at 2.35 and 1 at 2.48 Å, the nearest two 162° apart) and 1 K at 3.43 Å. O7 has 2 Nb at 1.93 and 1.98 Å (118° apart) and 1 K at 2.60 Å. O8 has 2 Nb at 1.98 Å (113° apart) and 2 K at 2.65 and 3.17 Å. O9 has 3 Nb (1 at 1.95, 1 at 2.20 and 1 at 2.34 Å) and 1 K at 2.71 Å. O10 has 2 Nb at 1.86 and 2.12 Å (180° apart) and 3 K (1 at 3.10, 1 at 3.13 and 1 at 3.22 Å). O11 has 2 Nb at 1.95 and 2.02 Å (113° apart) and 2 K at 2.87 and 2.88 Å. O12 has 1 Nb at 1.78 Å and 4 K (1 at 2.73, 2 at 2.95 and 1 at 3.19 Å). The shortest Nb–Nb distance is 3.30 Å, K–K 3.61 Å and K–Nb 3.66 Å.", "DFT ends in this structure both from the starting structure and from a learned potential's guess.", "Formation energy: −2.594 eV per atom, from bcc K (space group Im-3m), bcc Nb (space group Im-3m) and O₂ molecules.", "Magnetism: no moments survive from a start with parallel spins.", "Band gap (PBE+D3): 2.89 eV, direct, at Γ. The valence bands are as high at a point near k = (0, 0, 0.2), to within 0.01 eV. Here k is in the reciprocal axes of the conventional cell."]}, "run_times": {"this_calculation": ["The learned potential PET-MAD, first guess at the structure, which DFT may not use (108 atoms): 39 s on 4 vCPUs (AMD EPYC).", "PBE+D3 single point, 2 runs (108 atoms, 12 k-points, spin-polarised): 2.5 to 4.6 min each on 16 vCPUs.", "PBE+D3 relaxation, 3 runs (108 atoms): from 67 s (9 k-points, 7 steps) to 1.8 min (12 k-points, 10 steps) on 16 vCPUs, summing to 4.4 min.", "PBE+D3 single point with band energies, 2 runs (108 atoms, 12 k-points): 2.6 min (bands at 15 k-points) and 5.7 min (bands at 37 k-points) on 16 vCPUs (Intel Xeon).", "s-dftd3, D3 dispersion energies at several volumes (108 atoms): 1 s on 4 vCPUs (AMD EPYC).", "Together these used 5.3 vCPU-hours."]}}